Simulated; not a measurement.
{"step": "IrCl* + H* → Ir* + HCl*", "face": "Ir(111)", "about": "Part of a network of reactions for the thermal atomic layer deposition of Ir on itself. The slab was cut from the crystal at rev-vdW-DF2's lattice (a = 3.859 Å), and is 11.1 Å thick, with its lowest 67% of atoms held. In rev-vdW-DF2's tests of this slab with Cl, CO and an adatom, a finer k-mesh than the energies' moved an energy of adsorption by up to 0.02 eV (1.0%), a wider cell (where the site was the same) by 0.05 eV (2.3%), and more held layers by 0.06 eV (2.9%), where the percentages are of those energies' mean size.", "method": "Plane-wave PAW DFT in our DFT code. rev-vdW-DF2 made the structures and vibrations, from starts that learned potentials proposed, and r²SCAN+rVV10, optB88-vdW and RPBE are single points on those structures. optB88-vdW is close kin to rev-vdW-DF2, so their agreement shows little, and RPBE has no dispersion, so it binds large fragments too weakly. A star marks what is adsorbed. Each fragment is alone in its cell on a clean face, where a film that grows is crowded and rough. Energies are electronic, with no zero-point energy unless they say so. The slab is Ir96, with its lowest 64 atoms held, in a cell of 1.03 nm² by 27.5 Å, with a dipole correction. Its k-mesh is 2×2 shifted for structures and 3×3 shifted for energies, which are extrapolated from a Gaussian smearing of 0.2 eV. Each energy had a search for lower electronic states. rev-vdW-DF2's also tested for a magnet, and the other methods have spin only where it found one. Wavenumbers are with the slab held still, so by the reduced mass the stretch of a bond to one of its atoms is too low, by up to about half where that atom is much the lighter. Reactants and products are each at their lowest found, and apart, from runs that aren't among those timed here. Atoms count as bonded within 1.22 times the sum of their covalent radii plus 0.1 Å, and hollows of different stacking aren't told apart.", "search": "The learned potential PET-MAD began 18 scans and 40 guesses with the bonds half made, and refined the lowest, which it also tried at 24 other places. Another learned potential climbed from 32 copies of the lowest tops. DFT tried 2 of the lowest paths, and a lower one may exist. Moves between sites and conformers are taken to be faster than the step. One calculator jumped between all these structures, which is the likely cause of any warning on its trajectory's energy.", "known_errors": ["Against 15 barriers of small molecules on Ru, Rh, Ir and NiAl, derived from measurements (three are those of functionals that match molecular beams, one of them RPBE), the mean absolute error was 0.41 eV (46% of the mean size) in rev-vdW-DF2, 0.50 (55%) in r²SCAN+rVV10, 0.35 (39%) in optB88-vdW and 0.16 (18%) in RPBE. On average rev-vdW-DF2 put the 7 from the gas 0.56 eV (77%) too low, the 5 splittings on the surface 0.29 eV (31%) too low and the 3 recombinations 0.28 eV (22%) too high. In rev-vdW-DF2, 29 differences between them of over 0.2 eV (0.87 on average) were 58% off, and 86% had the right sign. So rev-vdW-DF2 missed our pass mark (0.2 eV and 25%, with differences under 50% off and 85% right in sign). RPBE met it. Trends between faces are barely tested. No measured case had a halogen, a precursor or a large ligand, or was on Mo or a silicide.", "In all 26 whole reactions that were checked against tabulated enthalpies (of metal halides, carbonyls and RuO₄), all four methods put the way from the gaseous precursor to the film too far uphill, by a mean 1.6 to 1.9 eV a molecule (47% to 57% of the mean size). Their spread doesn't show this error, and how it's shared among the steps is unknown.", "A random 162 steps were searched again on PET-MAD alone, about three times as hard and from another seed. In rev-vdW-DF2 its top was over 0.1 eV lower (about 14% of a typical barrier) in 24, and that much higher in 11. Only 10 of the lower ones were converged saddles that lead to the products, and those were at most 0.5 eV lower.", "As a test of the program alone, VASP made r²SCAN+rVV10 single points on the same structures for 1099 steps of smaller fragments without spin. Its barriers differed from our DFT code's by a mean 0.004 eV (0.6% of their mean size), and by at most 0.03."], "outcome": "On the lowest proposed path DFT couldn't converge this step's saddle, so the barrier is only an estimate, which may be too high or too low. The top is no stationary point: DFT relaxed it with its reacting coordinates held where PET-MAD's path was highest, and with springs on any other bond within the adsorbate that was about to part. ", "reaction_energy_eV": {"rev-vdW-DF2": 2.04, "r²SCAN+rVV10": 2.21, "optB88-vdW": 2.02, "RPBE": 2.2, "range": "0.19 eV, 9% of their mean size (0.19 eV without RPBE)", "signs": "agree"}, "in_rev-vdW-DF2": {"apart": {"IrCl*": "Ir to 3 Ir", "H*": "H to 1 Ir", "Ir*": "Ir to 3 Ir", "HCl*": "Cl to 1 Ir"}, "at_the_top": {"bonds_to_the_slab_Å": {"Ir1–Ir(s)": [2.45, 2.45, 2.45]}, "own_bonds_Å": {"Cl2–H3": 1.32}, "bader_charge_e": -0.1, "bader_charges_e": {"Ir1": -0.03, "Cl2": -0.33, "H3": 0.26}, "work_function_eV": {"clean": 5.75, "with_it": 5.62}, "d_band_centre_of_the_bonded_atoms_when_clean_eV": -2.13, "largest_move_of_a_slab_atom_Å": 0.16, "wavenumbers_cm-1": "17i 10 61 91 92 159 167 212 2457", "structure_Å": "Ir1 0.00 0.00 1.83; Cl2 -3.35 2.48 3.62; H3 -3.46 2.63 2.32; Ir(s) -1.49 -0.85 0.08; Ir(s) -0.01 1.71 0.08; Ir(s) 1.48 -0.86 0.08"}}, "notes": ["In RPBE the top lies below the reactants or the products, so the barrier is only the rise to the higher of those."], "run_times": ["a search for a fragment's poses with the learned potential PET-MAD (98 atoms): 146 s on 16 vCPUs (AMD EPYC).", "a search for a step's saddles with the learned potential PET-MAD (99 atoms): 3,105 s on 16 vCPUs (AMD EPYC).", "rev-vdW-DF2 search for a saddle and its ends in our DFT code, with the learned potential PET-MAD choosing the steps (99 atoms): 6,200 s on 16 vCPUs (AMD EPYC).", "rev-vdW-DF2 relaxation of a slab in our DFT code (96 atoms): 58 s on 16 vCPUs (AMD EPYC).", "rev-vdW-DF2 single point on a slab in our DFT code, with a search for lower electronic states, 3 runs (96 to 99 atoms): 30 to 689 s each on 16 vCPUs (AMD EPYC).", "r²SCAN+rVV10 single point on a slab in our DFT code, with a search for lower electronic states, 2 runs (96 to 99 atoms): 206 to 435 s each on 16 vCPUs (AMD EPYC).", "optB88-vdW single point on a slab in our DFT code, with a search for lower electronic states, 2 runs (96 to 99 atoms): 52 to 112 s each on 16 vCPUs (AMD EPYC).", "RPBE single point on a slab in our DFT code, with a search for lower electronic states, 2 runs (96 to 99 atoms): 39 to 100 s each on 16 vCPUs (AMD EPYC).", "searches for saddles and their ends with a learned potential, and not DFT (99 atoms): 37 s on one shared H100.", "rev-vdW-DF2 force constants of an adsorbate by finite differences in our DFT code (99 atoms): 601 s on 16 vCPUs (AMD EPYC)."]}